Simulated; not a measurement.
{"formula": "AlAs", "space_group": "F-43m", "property": "an insulator's gap by self-consistent GW, the same whatever the starting functional", "method": {"name": "QSGW, starting from the crystal as relaxed in r²SCAN", "program": "VASP 6.6.1; our DFT code", "as_run": ["QSGW, by VASP on top of our DFT code's G₀W₀, on the structure that r²SCAN relaxed in our DFT code, without spin–orbit coupling or phonons. Starting from HSE06, the levels and orbitals are iterated in both G and the screening."], "by_quantity": ["band gap, least direct gap: QSGW"], "in_general": "Quasiparticle self-consistent GW iterates the levels and orbitals until they reproduce themselves, so it doesn't depend on the starting functional. Its screening lacks the attraction between electrons and holes and is too weak, so its gaps were 0.55 eV wider than measured ones on average over 154 crystals (Großmann and colleagues, 2025). Spin–orbit coupling and phonons, which both narrow gaps, are left out. Our DFT code calculates the first step and VASP the further cycles. Our own scripts extrapolate the first step in plane waves and k-points, add the cycles' change, corrected for their coarse mesh, and interpolate onto denser bands."}, "notes": ["QSGW, by VASP on top of our DFT code's G₀W₀, on the structure that r²SCAN relaxed in our DFT code, without spin–orbit coupling or phonons. Starting from HSE06, the levels and orbitals are iterated in both G and the screening."], "structure": {"cell": {"a": 5.678}, "sites": [["Al", "4a", 0, 0, 0], ["As", "4c", 0.25, 0.25, 0.25]], "relaxed_in": "r²SCAN", "starting_structure": "a measured one from the Crystallography Open Database"}, "values": {"band_gap_by_QSGW_in_eV": 2.82, "least_direct_gap_by_QSGW_in_eV": 3.48}, "notes_on_the_results": {"notes": ["Band gap by QSGW: 2.82 eV, indirect, from Γ to X. The least direct gap is 3.48 eV, at Γ.", "Between the two edge states HSE06 gives a gap of 2.09 eV, one step of GW from it gives 2.64 and QSGW gives 2.82."], "on_the_method": {"caveats": ["The numerical error is about ±0.10 eV, its largest part from the first step's extrapolations."], "uncertainty_of_the_calculation": {"band gap": "0.1 eV"}}}, "run_times": {"this_calculation": ["Our DFT code, G₀W₀@HSE06 quasiparticle energies with their ground state, 2 runs (2 atoms, 113 bands, 100 eV screening cutoff): 16 s (4×4×4 k-mesh) and 31 s (128 k-points) on 4 vCPUs (Intel Xeon).", "Our DFT code, G₀W₀@r²SCAN quasiparticle energies with their ground state, 4 runs (2 atoms, 2×2×2 k-mesh): from 2 s (113 bands, 100 eV screening cutoff) to 1.7 min (1,541 bands, 600 eV screening cutoff) on 4 vCPUs (Intel Xeon), summing to 3.0 min.", "Our DFT code, r²SCAN single point with band energies (2 atoms, 6×6×6 k-mesh, bands at 9 k-points): 1 s on 4 vCPUs (Intel Xeon)."]}}